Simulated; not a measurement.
{"formula": "Li3Cu4CoO8", "space_group": "C2/m", "property": "magnetic ground state among collinear orders", "method": {"name": "r²SCAN+U (U = 2.3 eV on Co)", "program": "dft", "known_error": "On oxides and halides with a U in our tests, it told rightly whether a magnet has a net moment or is an antiferromagnet in 158 of 184, missed measured ordered moments by 0.3 μB on average, and gave an order to 10 of 11 that really have none. Its competing phases and elements may have used any of our builds. Put on one zero, their energies agreed within 0.13 meV per atom in nine of ten, but about one magnetic run in fifty ended in another state."}, "notes": ["The moments are spins alone, and a site's is that within a sphere whose radius is about 0.4 of its atom's shortest bond.", "A label such as Cu1 counts that element's sites, in the structure's order.", "The polarisation is averaged over about 0.1 eV.", "r²SCAN binds monovalent Cu in oxides too weakly against divalent Cu and the metal, by about 0.1 eV for each Cu atom in our test against measurement. So it makes Cu₂O unstable against CuO and Cu, though the real one is stable."], "caution": "Some of these results are doubtful; see the notes after them.", "structure": {"cell": {"a": 10.669, "b": 5.57, "c": 5.508, "beta": 119.2}, "sites": [["Li", "2a", 0, 0, 0], ["Li", "4f", 0.25, 0.25, 0.5], ["Cu", "2b", 0, 0.5, 0], ["Cu", "2c", 0, 0, 0.5], ["Cu", "4e", 0.25, 0.25, 0], ["Co", "2d", 0, 0.5, 0.5], ["O", "4i", 0.2062, 0, 0.7394], ["O", "4i", 0.2938, 0, 0.2615], ["O", "8j", 0.0264, 0.2673, 0.2705]], "relaxed_in": "r²SCAN+U (U = 2.3 eV on Co)", "starting_structure": "a calculated one from the Materials Project"}, "values": {"magnetic_order": "ferromagnetic", "kind_of_order_is_decided_in_this_method": true, "net_moment_μB_per_formula_unit": 1.73, "magnetisation_T": 0.14, "site_moments_μB": {"Cu1": -0.22, "Cu2": 0.67, "Cu3": 0.32, "O1": 0.15, "O2": 0.07, "O3": 0.04}, "spin_polarisation_at_fermi_level_percent": 60, "list_of_orders": [{"order": "parallel spins", "energy_meV_per_magnetic_atom": 0}, {"order": "no moments", "energy_meV_per_magnetic_atom": 251}, {"order": "parallel spins on Co with Cu3 opposed (2.9 μB on Co)", "energy_meV_per_magnetic_atom": 874}, {"order": "spins opposed in all of the Co–Cu2 pairs at 2.78 Å, none of the Cu3–Cu3 pairs at 2.78 Å and half of the Cu2–Cu3 pairs at 3.08 Å (2.9 μB on Co)", "energy_meV_per_magnetic_atom": 913}]}, "ground_state": {"method": "r²SCAN+U", "program": "dft", "energy_above_hull_meV_per_atom": 50}, "notes_on_the_results": {"notes": ["By their coarse meshes of k-points, the list's energies can be several meV off.", "The pairs that O bridges at over 140° are Cu–O–Cu at 3.92 Å (165°), all opposed.", "This is the lowest state found from 30 collinear starts. The list's distances and energies, per magnetic atom, are from rougher runs with fewer k-points, on the structure relaxed from parallel spins. The list leaves out further states, from +884 up. The atoms that count as magnetic here are 1/4 of the Cu.", "A run that starts from free atoms' orbitals, with high parallel spins, ends instead in another metallic state with moments of 2.9 μB. That lies 61 meV per atom above the lowest state that a search of the orbitals finds, with both on a starting guess that a learned potential had relaxed and DFT hadn't.", "The crystal comes out as a metal with its U, which suits insulators: a U favours moments, and an order of charges or orbitals that would open a gap can be missed."]}}